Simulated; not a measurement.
{"formula": "Ca2PtCuN", "space_group": "P4/mmm", "property": "Bader charges", "method": {"name": "r²SCAN, with Bader's analysis of the density", "program": "our DFT code", "known_error": "In our tests on over 100 crystals, our DFT code's and VASP's mean charges of an element differed by 0.01 e in the median, and by about 0.3 e at most, in perchlorates, where our DFT code's match a calculation with all the electrons."}, "notes": ["A Bader charge is not an oxidation state: in a salt it's usually smaller, and in an alloy it also counts how the atoms share the space.", "Our own script averages the atoms' charges, and gives any maximum of the density on a bond between two like atoms of a non-metal or metalloid to those atoms.", "Electrons between the atoms, as in an electride, count as an atom's unless the density has a maximum there.", "The values leave out spin–orbit coupling."], "caution": "The crystal's structure or ground state is in some doubt; see the notes after the results.", "values": {"mean_charges_e": {"Ca": 1.42, "Pt": -1.5, "Cu": 0.3, "N": -1.63}, "mean_basin_volumes_Å3": {"Ca": 12.7, "Pt": 33.2, "Cu": 15.6, "N": 14.0}}, "structure": {"cell": {"a": 4.897, "c": 3.675}, "sites": [["Ca", "2e", 0, 0.5, 0.5], ["Pt", "1a", 0, 0, 0], ["Cu", "1c", 0.5, 0.5, 0], ["N", "1d", 0.5, 0.5, 0.5]], "relaxed_in": "r²SCAN", "starting_structure": "a calculated one from the Alexandria database"}, "ground_state": {"method": "r²SCAN", "program": "our DFT code", "energy_above_hull_meV_per_atom": 89, "magnetic_order": "none"}, "notes_on_the_results": {"notes": ["The remaining notes are on the crystal's structure and ground state.", "The ground state's bands, in r²SCAN, touch or overlap only slightly, and that functional can close a real gap.", "Spin–orbit coupling takes the ground state's density of states at the Fermi level from 0.10 to 0.12 per eV per atom."]}, "run_times": {"this_property": ["Our DFT code, r²SCAN single point with Bader charges (5 atoms, 980 k-points): 9 s on 4 vCPUs (AMD EPYC)."]}}